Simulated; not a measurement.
{"reaction": "SiH3(NHiPr) → SiH4 + HN=CMe2", "what": "β-Hydride elimination from NHiPr in (isopropylamino)silane, in the gas", "ligands": {"NHiPr": "isopropylamido"}, "about": "Each species is calculated as one uncharged molecule in vacuum, in its lowest form found, whatever its form in a real solid, liquid or vapour. Molecules are chosen to fill series, and some have never been made.", "series": ["β-Hydride elimination from X in SiH3X, in the gas", "β-Hydride elimination from NHiPr in Si(NHiPr)Z3, in the gas"], "method": {"program": "The DFT code, in Gaussian basis sets, with all electrons and scalar relativity (X2C).", "structures": "Shapes, conformers and spins were searched with the learned potential OrbMol-v2. The lowest few of each spin were then relaxed in PBE0-D3(BJ), which also gave the harmonic vibrations. That used x2c-TZVPPall on C and H, and the energies' basis on other atoms.", "energies": "Single points on those structures, each with a search for lower electronic states, in x2c-TZVPPall (quadruple zeta from K on) with added diffuse functions, and with no counterpoise correction. Open shells are unrestricted, and so is a singlet where that lowers it. Each species has the spin that is lowest in ωB97M-V, which is the main method. ωB97M(2) is a double hybrid.", "CCSD(T)": "On restricted Hartree–Fock orbitals, in x2c-TZVPPall, plus MP2's change on going to x2c-QZVPPall with added diffuse functions. Hf to Hg instead have cc-pwCVTZ-PP and cc-pwCVQZ-PP, with core potentials. The valence is correlated, with any shells just under it, and the rest is frozen. It isn't extrapolated to a complete basis.", "thermal_terms": "An ideal gas at 1 bar, of rigid rotors with PBE0-D3(BJ)'s unscaled harmonic vibrations. The entropy of modes under about 100 cm⁻¹ is damped by Grimme's formula. Only one conformer counts, so entropies and free energies of floppy molecules are rough. All the methods share these terms, and the spin–orbit shift.", "charges_and_bond_orders": "Intrinsic charges and spin populations come from the DFT code's own form of intrinsic atomic orbitals, and bond orders are Wiberg–Mayer indices in similar orbitals.", "spin_orbit_coupling": "Only degenerate radicals' first-order lowering is counted, from their PBE0 orbitals, or for a free atom from the DFT code's built-in PBE atom."}, "check_against_measurements": "This kind of step is unchecked, as the check had no such case. On 16 measured enthalpies of reductive elimination (of H2, CH4, SiH4 or a halogen, mostly from groups 13 and 14), ωB97M-V is off by a mean of 11 kJ/mol (3.7%), and passes the marks that were set beforehand.", "check_of_the_search": "Of 139 random reactions that were searched again, with 2.5 times the effort and other random starts, 0 of 263 species and 2 of 32 saddles came out over 4 kJ/mol lower. The largest fall in a barrier was 41 kJ/mol (13%). The reaction enthalpies moved by a mean of 0.1 kJ/mol (0.04%). That leaves out 1 whose repeat hadn't ended.", "products_less_reactants": {"enthalpy_at_298_K_kJ_per_mol": {"ωB97M-V": 120.6, "PBE0-D3(BJ)": 126.1, "r²SCAN-D4": 118.5, "ωB97M(2)": 120.7, "CCSD(T)": 118.9}, "agreement": "The 5 values agree on its sign. They span 8 kJ/mol, or 6% of ωB97M-V's.", "its_parts_kJ_per_mol": {"ωB97M-V electronic energy": 137.1, "spin–orbit shift": 0.0, "PBE0-D3(BJ) zero-point energy": -19.9, "heating to 298 K": 3.4}, "PBE0-D3(BJ)_entropy_at_298_K_J_per_mol_K": 141, "ωB97M-V_Gibbs_energy_at_1_bar_kJ_per_mol": {"298 K": 79, "500 K": 49, "700 K": 21}, "D3(BJ)_dispersion's_part_of_PBE0's_value_kJ_per_mol": 9.7}, "barrier": {"path": "One step, in the reactant's spin, in which a hydrogen moves from the ligand's β carbon to the centre, through a four-membered ring. No other mechanism was searched, and one may be faster.", "search": "It's the lowest found in 16 tries with the learned potential OrbMol-v2, refined in PBE0-D3(BJ). It was followed downhill to both sides in PBE0-D3(BJ) too.", "check_against_measurements": "This reaction counts as unchecked, as the check had too few cases like it. A check on 9 measured activation energies (of β-hydride elimination from alkyls of B, Al and Ga, and of the decay of SiH4, Si2H6 and GeH4) missed its marks, as only 5 gave a saddle in PBE0. With ωB97M-V added for such saddles, 9 of the same cases give one, and ωB97M-V is off by a mean of 10 kJ/mol (6.3%), and most on Si2H6, whose saddle lies under its products. Its changes between like molecules are 83% off, and too few are clear for a verdict.", "from_the_separate_reactants_to_the_saddle_without_tunnelling": {"enthalpy_at_298_K_kJ_per_mol": {"ωB97M-V": 299.4, "PBE0-D3(BJ)": 289.1, "r²SCAN-D4": 279.9, "ωB97M(2)": 306.9, "CCSD(T)": 308.6}, "agreement": "The 5 values agree on its sign. They span 29 kJ/mol, or 10% of ωB97M-V's.", "its_parts_kJ_per_mol": {"ωB97M-V electronic energy": 318.2, "spin–orbit shift": 0.0, "PBE0-D3(BJ) zero-point energy": -17.3, "heating to 298 K": -1.4}, "PBE0-D3(BJ)_entropy_at_298_K_J_per_mol_K": -11, "ωB97M-V_Gibbs_energy_at_1_bar_kJ_per_mol": {"298 K": 303, "500 K": 304, "700 K": 306}, "D3(BJ)_dispersion's_part_of_PBE0's_value_kJ_per_mol": -2.0}, "saddle_in_PBE0-D3(BJ)": {"imaginary_wavenumber_cm⁻¹": 694, "breaking": [{"bond": "C–H", "length_Å": 2.036, "order": 0.14}, {"bond": "Si–N", "length_Å": 1.853, "order": 0.59}], "forming": [{"bond": "Si–H", "length_Å": 1.706, "order": 0.49}], "moving_hydrogen's_intrinsic_charge_e": -0.32, "centre's_intrinsic_charge_e": 0.66, "atoms_Å": "Si 0.000 0.000 0.000; H -0.701 -1.326 0.320; H -0.853 0.349 -1.188; H 1.402 -0.513 -0.088; C -1.040 2.803 0.928; C -0.106 1.936 1.693; C 0.752 2.620 2.694; N -0.278 0.632 1.720; H -0.529 3.677 0.530; H -1.535 2.268 0.121; H -1.803 3.149 1.640; H 0.713 1.545 -0.129; H 1.223 1.921 3.383; H 1.537 3.148 2.146; H 0.187 3.373 3.249; H 0.199 0.133 2.459"}}, "rates": {"method": "Transition-state theory for this one path, with no tunnelling or recrossing. It's capped where the step or its reverse would outrun the collisions of hard spheres 5 Å across. It's the forward rate alone, in the high-pressure limit, so a small molecule at a reactor's pressure can be far slower, and a surface far faster. The rates aren't checked against measurements, and an error of 10 kJ/mol changes one 8-fold at 300 °C. The methods share their entropies, whose error can be tenfold too, and isn't in the spread.", "200 °C": {"log10_of_the_rate_per_s": {"ωB97M-V": -20.6, "PBE0-D3(BJ)": -19.4, "r²SCAN-D4": -18.4, "ωB97M(2)": -21.4, "CCSD(T)": -21.6}, "spread_across_methods_in_powers_of_ten": 3.2, "in_ωB97M-V": {"set_by": "the saddle", "ΔH_kJ_per_mol": 299, "log10_of_the_prefactor_of_exp(−ΔH/RT)_per_s": 12.4}}, "300 °C": {"log10_of_the_rate_per_s": {"ωB97M-V": -14.7, "PBE0-D3(BJ)": -13.8, "r²SCAN-D4": -12.9, "ωB97M(2)": -15.4, "CCSD(T)": -15.5}, "spread_across_methods_in_powers_of_ten": 2.6, "in_ωB97M-V": {"set_by": "the saddle", "ΔH_kJ_per_mol": 299, "log10_of_the_prefactor_of_exp(−ΔH/RT)_per_s": 12.5}}, "400 °C": {"log10_of_the_rate_per_s": {"ωB97M-V": -10.6, "PBE0-D3(BJ)": -9.8, "r²SCAN-D4": -9.0, "ωB97M(2)": -11.1, "CCSD(T)": -11.3}, "spread_across_methods_in_powers_of_ten": 2.2, "in_ωB97M-V": {"set_by": "the saddle", "ΔH_kJ_per_mol": 299, "log10_of_the_prefactor_of_exp(−ΔH/RT)_per_s": 12.6}}}, "species": [{"species": "SiH3(NHiPr)", "name": "(isopropylamino)silane", "formula": "C3H11NSi", "spin": "singlet", "starts_relaxed": {"by the learned potential": 24, "by DFT, until clearly higher": 3}, "in_PBE0-D3(BJ)": {"bonds_to_the_centre": [{"ligand": "H", "count": 2, "distances_Å": {"Si–H": 1.485}, "bond_order": 0.96, "relaxed_force_constant_N_per_m": 283, "ligand's_intrinsic_charge_e": -0.13}, {"ligand": "H", "count": 1, "distances_Å": {"Si–H": 1.495}, "bond_order": 0.89, "relaxed_force_constant_N_per_m": 266, "ligand's_intrinsic_charge_e": -0.17}, {"ligand": "NHiPr", "count": 1, "distances_Å": {"Si–N": 1.714}, "bond_order": 0.91, "relaxed_force_constant_N_per_m": 410, "ligand's_intrinsic_charge_e": -0.34}], "angles_degrees": {"H–Si–H": [107, 108, 111], "H–Si–N": [107, 109, 116]}, "centre's_charge_e": {"intrinsic": 0.79, "Bader": 2.83}, "dipole_moment_D": 1.26, "highest_filled_level_eV": -6.77, "orbital_gap_eV": 6.54, "zero_point_energy_kJ_per_mol": 355.5, "entropy_at_298_K_J_per_mol_K": 360, "strongest_harmonic_infrared_bands_[cm⁻¹,km/mol]": [[962, 179], [986, 123], [2158, 162], [2208, 95], [2225, 123]], "atoms_Å": "Si 0.000 0.000 0.000; H -0.281 -1.399 0.411; H -0.510 0.179 -1.394; H 1.464 0.254 -0.050; C -1.567 3.186 0.318; C -0.533 2.478 1.185; C -0.554 3.004 2.610; N -0.694 1.033 1.180; H -1.394 4.264 0.294; H -1.541 2.811 -0.706; H -2.572 3.015 0.714; H 0.460 2.680 0.764; H 0.217 2.522 3.211; H -0.397 4.084 2.635; H -1.524 2.799 3.074; H -1.534 0.726 1.646"}}, {"species": "SiH4", "name": "silane", "formula": "H4Si", "spin": "singlet", "starts_relaxed": {"by the learned potential": 16, "by DFT, until clearly higher": 3}, "in_PBE0-D3(BJ)": {"bonds_to_the_centre": [{"ligand": "H", "count": 4, "distances_Å": {"Si–H": 1.484}, "bond_order": 0.98, "relaxed_force_constant_N_per_m": 286, "ligand's_intrinsic_charge_e": -0.11}], "angles_degrees": {"H–Si–H": [109]}, "centre's_charge_e": {"intrinsic": 0.46, "Bader": 2.68}, "dipole_moment_D": 0.0, "highest_filled_level_eV": -9.85, "orbital_gap_eV": 9.75, "zero_point_energy_kJ_per_mol": 81.3, "entropy_at_298_K_J_per_mol_K": 205, "strongest_harmonic_infrared_bands_[cm⁻¹,km/mol]": [[904, 364], [2238, 315]], "atoms_Å": "Si 0.000 0.000 0.000; H -0.189 -1.051 -1.030; H -1.316 0.583 0.359; H 0.622 -0.597 1.207; H 0.883 1.065 -0.537"}}, {"species": "HN=CMe2", "name": "2-propanimine", "formula": "C3H7N", "smiles": "CC(C)=N", "spin": "singlet"}], "run_times": ["search over shapes, conformers and spins, with the learned potential OrbMol-v2, 3 runs (5 to 16 atoms): 9 to 35 s each on 4 vCPUs (AMD EPYC).", "PBE0-D3(BJ) relaxations and vibrations, in the DFT code, 3 runs (5 to 16 atoms): 13 to 50 s each on 4 vCPUs (AMD EPYC).", "single points in four functionals, with PBE0's charges and bond orders, in the DFT code, 4 runs (5 to 16 atoms): 12 to 74 s each on 4 vCPUs (AMD EPYC).", "CCSD(T) in a triple-zeta basis, and MP2 in a quadruple-zeta one, in the DFT code, 2 runs (16 atoms): 45 to 61 s each on 16 vCPUs (AMD EPYC).", "CCSD(T) in a triple-zeta basis, and MP2 in a quadruple-zeta one, in the DFT code (5 atoms): 3 s on 4 vCPUs (AMD EPYC).", "CCSD(T) in a triple-zeta basis, and MP2 in a quadruple-zeta one, in the DFT code (11 atoms): 25 s on 8 vCPUs (AMD EPYC).", "search for the saddle point, with the learned potential OrbMol-v2 (16 atoms): 181 s on 4 vCPUs (AMD EPYC).", "PBE0-D3(BJ) saddle search and vibrations, in the DFT code (16 atoms): 162 s on 4 vCPUs (AMD EPYC)."]}